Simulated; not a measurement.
{"formula": "C6H12N2O2S", "space_group": "P-1", "property": "orbital make-up of the electronic states", "method": {"name": "r²SCAN+rVV10, with Löwdin's projections of the states", "program": "our DFT code", "known_error": "In our tests on 61 crystals, our DFT code and VASP agreed within 0.05 eV on a centre and 1 point on a share nine times in ten, but another choice of orbitals often changes a share by 10 to 60% of itself, and typically moves a centre by 0.1 eV, or by 0.3 for an early metal's d and 0.7 for a metal's p."}, "notes": ["Our DFT code projects the states on free atoms' orbitals, made orthogonal by Löwdin's method, and our own script averages over energy, so counts and shares are approximate.", "A shell's centre is the mean energy of the middle 80% of its filled states, over all its element's atoms, and its marks are the means around their 10% and 90% points. Its count includes its share of the bonds, so a formally empty shell has one too.", "Energies are from the valence-band top, and states are counted down to −12 eV. A shell may have gaps between its marks, so its centre is a mean and needn't be a level. Weight in a distant band can pull a mark far out, and the centre too.", "The shares of the highest filled and the lowest empty state are means over any states that are degenerate with them. Those within 0.3 eV can differ, since a flatter band nearby can outweigh that state.", "The rest of the states lies in shells that aren't named, such as most elements' outer s, or in no orbital, as between the atoms.", "The remaining notes are on the crystal's structure and ground state.", "In a crystal of molecules, the gap in r²SCAN+rVV10 was typically 35 to 45% narrower than by G₀W₀ in our tests."], "caution": "Some of these results are doubtful; see the notes after them.", "values": {"filled_shells": {"C 2p": {"electrons_per_atom": 2.6, "centre_eV": -5.31, "lower_mark_eV": -9.0, "upper_mark_eV": -3.0}, "H 1s": {"electrons_per_atom": 0.6, "centre_eV": -5.71, "lower_mark_eV": -10.1, "upper_mark_eV": -3.5}, "O 2p": {"electrons_per_atom": 4.7, "centre_eV": -4.31, "lower_mark_eV": -8.9, "upper_mark_eV": -1.5}, "N 2p": {"electrons_per_atom": 3.7, "centre_eV": -5.69, "lower_mark_eV": -10.4, "upper_mark_eV": -1.0}, "S 3p": {"electrons_per_atom": 4.4, "centre_eV": -1.09, "lower_mark_eV": -4.9, "upper_mark_eV": -0.1}}, "shares_within_0.3_eV_of_the_valence_band_top_percent": {"S 3p": 82, "N 2p": 7, "O 2p": 5, "C 2p": 3, "H 1s": 1, "the rest": 2}, "shares_within_0.3_eV_of_the_conduction_band_bottom_percent": {"C 2p": 48, "N 2p": 24, "S 3p": 10, "H 1s": 6, "O 2p": 3, "the rest": 10}, "shares_of_the_highest_filled_state_percent": {"S 3p": 83, "C 2p": 5, "O 2p": 5, "N 2p": 4, "H 1s": 1, "the rest": 2}, "shares_of_the_lowest_empty_state_percent": {"C 2p": 48, "N 2p": 23, "S 3p": 9, "H 1s": 7, "O 2p": 2, "the rest": 10}}, "structure": {"cell": {"a": 5.097, "b": 8.601, "c": 9.226, "alpha": 74.2, "beta": 88.4, "gamma": 78.38}, "sites": [["C", "2i", 0.1291, 0.2112, 0.2032], ["C", "2i", 0.1325, 0.2741, 0.4543], ["C", "2i", 0.2223, 0.1461, 0.3674], ["C", "2i", 0.2477, 0.0954, 0.1096], ["C", "2i", 0.2496, 0.2175, 0.6132], ["C", "2i", 0.2589, 0.4679, 0.2232], ["H", "2i", 0.1462, 0.0345, 0.4193], ["H", "2i", 0.1867, 0.9772, 0.1535], ["H", "2i", 0.1757, 0.1481, -0.0075], ["H", "2i", 0.223, 0.7177, 0.9042], ["H", "2i", 0.1871, 0.1036, 0.6737], ["H", "2i", 0.1779, 0.3106, 0.6729], ["H", "2i", 0.2283, 0.6815, 0.632], ["H", "2i", 0.2421, 0.5081, 0.4289], ["H", "2i", 0.2748, 0.396, 0.0335], ["H", "2i", 0.4411, 0.1144, 0.3718], ["H", "2i", 0.4661, 0.0745, 0.1136], ["H", "2i", 0.4674, 0.1977, 0.6121], ["O", "2i", 0.152, 0.6901, 0.5336], ["O", "2i", 0.1567, 0.7653, 0.7984], ["N", "2i", 0.2106, 0.3692, 0.1413], ["N", "2i", 0.2255, 0.4236, 0.3724], ["S", "2i", 0.3642, 0.6463, 0.1409]], "relaxed_in": "r²SCAN+rVV10", "starting_structure": "a measured one from the Crystallography Open Database"}, "ground_state": {"method": "r²SCAN+rVV10", "program": "our DFT code", "energy_above_hull_meV_per_atom": 117, "magnetic_order": "none"}, "notes_on_the_results": {"notes": ["What a shell has below the lowest energy that is counted, as in the 2s bands of N, O and F, is left out, so its count can be short. That limit may run through a band here, so the marks and centres of H 1s and N 2p may depend on it.", "The remaining notes are on the crystal's structure and ground state.", "Its volume ends 7% smaller than in the measured structure from which it began. The calculation leaves out thermal and zero-point expansion."]}, "run_times": {"this_property": ["Our DFT code, r²SCAN+rVV10 single point with density of states (46 atoms, 45 k-points, 539-point k-mesh for the density of states): 82 s on 16 vCPUs (AMD EPYC)."]}}